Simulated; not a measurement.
{"formula": "TmNiP", "space_group": "P6_3/mmc", "property": "electric field gradients and quadrupole couplings", "method": {"name": "r²SCAN", "program": "our DFT code", "known_error": "In our tests on 74 crystals, 83 quadrupole couplings of various elements lay typically 10% from the measured ones, and within 25% four times in five, though small ones can be far off."}, "notes": ["The gradients are for atoms at rest. Vzz is the tensor's principal value of largest size. A coupling is the size of eQVzz/h, for the isotope's tabulated quadrupole moment Q (Stone, IAEA, INDC(NDS)-0833, 2021). A site's number counts its element's sites in the structure's order.", "The gradient at Ni is less sure than the known error says. In our repeats of gradients over 0.3 × 10²¹ V/m² that passed our other checks, our DFT code's and VASP's sizes differed by over a quarter at 17 of 48 sites of Ni and 12 of 44 of Ir, against 4% of all others.", "In our tests on five metals of lanthanides with 4f in the core, each relaxed in both codes, our DFT code's and VASP's gradients at atoms other than the lanthanide and Pt differed by up to a quarter, and small ones and their asymmetries by more.", "Any hyperfine field from the 4f moments of Tm is left out.", "The remaining notes are on the crystal's structure and ground state.", "Tm is calculated as trivalent, with its 4f electrons held in the core, so their moment and levels are left out. Its PAW file is pslibrary's, regenerated with an added f projector that was set by agreement with VASP."], "caution": "Some of these results are doubtful; see the notes after them.", "structure": {"cell": {"a": 3.845, "c": 15.102}, "sites": [["Tm", "2a", 0, 0, 0], ["Tm", "2b", 0, 0, 0.25], ["Ni", "4f", "1/3", "2/3", 0.1299], ["P", "4f", "1/3", "2/3", 0.6221]], "relaxed_in": "r²SCAN", "starting_structure": "a calculated one from the Materials Project"}, "values": {"sites": {"Tm1": {"Vzz_1e21_V_per_m2": null}, "Tm2": {"Vzz_1e21_V_per_m2": null}, "Ni": {"Vzz_1e21_V_per_m2": 5.18, "asymmetry": 0.0, "Vzz_axis": "along c", "isotope": "61Ni", "quadrupole_coupling_size_MHz": 20.3, "highest_NQR_line_MHz": 10.2}, "P": {"Vzz_1e21_V_per_m2": -0.19, "asymmetry": 0.0}}}, "ground_state": {"method": "r²SCAN", "program": "our DFT code", "energy_above_hull_meV_per_atom": 0, "magnetic_order_without_4f_moments": "none"}, "notes_on_the_results": {"notes": ["In 10²¹ V/m², Vzz comes out as −1.72 (asymmetry 0.00) at Tm1 and +1.07 (asymmetry 0.00) at Tm2. That isn't given as a value, since the 4f electrons are frozen as a round shell, which leaves out their own gradient.", "By Löwdin's projections, Ni's d orbitals hold 8.90 electrons, and dxy + dx²−y² − (dxz + dyz)/2 − dz² is −0.08, with z along the axis of Vzz. These counts move charge from anions to cations, so they compare only between sites with like neighbours, and to about 0.03 electron. A positive imbalance makes Vzz more positive, but uneven p orbitals, which aren't counted, often outweigh it.", "At P, a coarser mesh of k-points may change the gradient by up to a quarter, or by 0.04 × 10²¹ V/m² where it is small."]}, "run_times": {"this_property": ["Our DFT code, r²SCAN single point with electric field gradients (12 atoms, 1,445 k-points): 9 s on 16 vCPUs (AMD EPYC).", "Our DFT code, r²SCAN single point with electric field gradients (12 atoms, 676 k-points): 19 s on 4 vCPUs (AMD EPYC).", "Our DFT code, r²SCAN single point (12 atoms, 676 k-points): 32 s on 4 vCPUs (AMD EPYC).", "Together these used 5.8 vCPU-minutes."]}}